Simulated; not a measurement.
{"formula": "SnWF6", "space_group": "C2/c", "property": "band gap", "method": {"name": "HSE06, without phonons or spin–orbit coupling", "program": "dft", "known_error": "In our one test on a magnet of a 4d or 5d metal HSE06's gap was about 2 eV wider than the measured one, and in 44 magnetic insulators of 3d metals it missed by 0.7 eV on average."}, "notes": ["HSE06's band edges were sought on its k-mesh, at points where the ground state's bands lie at or near their edges, and where its own levels pointed to a narrower gap. So a place that symmetry doesn't fix is usually taken from those bands, and is only rough.", "Spin–orbit coupling, which is left out, may change this gap.", "An atomic sphere holds only a third to three quarters of a 4d or 5d ion's spin.", "Coordinates of k are in the reciprocal axes of the conventional cell.", "The remaining notes are on the crystal's structure and ground state.", "The gap in r²SCAN+U may be too narrow, but a U on Mo or W can also open a gap in a crystal that is really a metal.", "The magnetic orders were compared without spin–orbit coupling, which is strong on W, and can change which is lowest.", "r²SCAN+U can choose the wrong magnetic order, or give one to a crystal that really has none."], "caution": "The crystal's structure or ground state is in some doubt; see the notes after the results.", "values": {"band_gap_eV": 2.07, "gap_type": "direct", "valence_top_at": "near k = (0, 0.47, 0)", "conduction_bottom_at": "near k = (0, 0.47, 0)", "least_direct_gap_eV": 2.07, "band_gap_with_spin_orbit_eV": null, "sizes_of_the_largest_moments_within_atomic_spheres_μB": {"W": 0.91}}, "structure": {"cell": {"a": 10.221, "b": 5.036, "c": 10.02, "beta": 102.92}, "sites": [["Sn", "4e", 0, 0.2476, 0.25], ["W", "4c", 0.25, 0.25, 0], ["F", "8f", 0.0831, 0.0836, 0.8761], ["F", "8f", 0.1438, 0.4317, 0.498], ["F", "8f", 0.1859, 0.1243, 0.1603]], "relaxed_in": "r²SCAN+U (U = 3 eV on W)", "starting_structure": "a calculated one from the Alexandria database"}, "ground_state": {"method": "r²SCAN+U", "program": "dft", "energy_above_hull_meV_per_atom": 0, "band_gap_eV": 2.21, "band_gap_with_spin_orbit_eV": 2.21, "magnetic_order": "ferromagnetic", "kind_of_order_is_decided_in_this_method": false}, "notes_on_the_results": {"notes": ["Both edges belong to the majority spin.", "HSE06 with spin–orbit coupling isn't set up here for magnets. The change that the coupling makes in r²SCAN+U would leave a gap of 2.08 eV, but what it does to this partly filled shell there needn't hold in HSE06.", "The remaining notes are on the crystal's structure and ground state.", "The magnetic order is undecided, since the lowest states are too close to rank with confidence.", "The gap depends on the order: in r²SCAN+U and on the same k-points, another state, with opposed spins and no net moment, has a gap that is 0.14 eV wider."]}, "run_times": {"this_property": ["HSE06 single point with band energies, 2 runs (16 atoms, 30 k-points, bands at 6 k-points, spin-polarised): 49 to 54 s each on 16 vCPUs (AMD EPYC).", "PBEsol+U single point, 2 runs (16 atoms, 15 k-points, spin-polarised): 7 s each on 4 vCPUs (AMD EPYC).", "PBEsol+U search for the lowest filling of the orbitals (16 atoms, 15 k-points, spin-polarised, light settings): 1.7 min on 4 vCPUs (AMD EPYC).", "Together these used 35 vCPU-minutes."]}}